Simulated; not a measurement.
{"series": "elimination from an adsorbed fragment, as the top layers change (reaction: SiHCl* → Si* + HCl(g); crystal: Si; face: (001)-2×1; cover of the other sites: none; site: the two atoms of one dimer, bridged)", "what_changes": "the top layers", "about": "These values are gathered from the members' own records, and the series may have further members that aren't given here. A pair of members is compared in the methods that have both. The methods disagree on it if two put it in opposite orders, each by more than any stated margin, and it's otherwise too close to tell if one is within that margin. Signs are counted likewise. A percentage is null where the mean size is within the margin. Agreement between methods doesn't show that they're right.", "quantities": [{"quantity": "the largest rise on the whole way from the reactants to the products, any desorption included, in eV", "methods_and_checks": ["Plane-wave PAW DFT on slabs in the DFT code, with no zero-point terms. A learned potential proposed the structures, r²SCAN+rVV10 converged them, and any other method is a single point on those. This sort of step hasn't been checked against measurements. Where 17 of our saddles' energies from the gas were set against experiments, mostly for small molecules on silicon and metals, r²SCAN+rVV10 was off by 0.38 eV on average (70% of their mean size), and too low in 16. On the same structures the error was 0.30 eV (55%) in rev-vdW-DF2, 0.28 eV (51%) in RPBE. RPBE has no dispersion term, so can put a state that dispersion binds, as it does a large adsorbed molecule, far too high. The methods' agreement is therefore also counted without it."], "members": [{"member": "the crystal's own, bridging the two atoms of one dimer (Si and Si)", "note": "Its own record lists a doubt.", "r²SCAN+rVV10": 2.54, "HSE06-D3(BJ)": 2.48, "rev-vdW-DF2": 2.2, "RPBE": 1.98}, {"member": "with its top layer of Ge, bridging the two atoms of one dimer (Ge and Ge)", "r²SCAN+rVV10": 2.35, "HSE06-D3(BJ)": 2.27, "rev-vdW-DF2": 2.05, "RPBE": 2.1}], "agreement": {"margin": 0.03, "all methods but RPBE": {"on_each_member's_sign": {"agree": 2, "disagree": 0}, "on_each_pair's_order": {"agree": 1, "disagree": 0}}, "all methods": {"on_each_member's_sign": {"agree": 2, "disagree": 0}, "on_each_pair's_order": {"agree": 0, "disagree": 1}}, "HSE06-D3(BJ) against r²SCAN+rVV10": {"on_each_member's_sign": {"agree": 2, "disagree": 0}, "on_each_pair's_order": {"agree": 1, "disagree": 0}, "mean_difference": -0.07, "mean_absolute_difference_as_percent_of_the_mean_size": 2.9, "mean_absolute_difference_in_changes_between_members_as_percent_of_their_mean_size": 10.5}, "rev-vdW-DF2 against r²SCAN+rVV10": {"on_each_member's_sign": {"agree": 2, "disagree": 0}, "on_each_pair's_order": {"agree": 1, "disagree": 0}, "mean_difference": -0.32, "mean_absolute_difference_as_percent_of_the_mean_size": 13.1, "mean_absolute_difference_in_changes_between_members_as_percent_of_their_mean_size": 21.1}, "RPBE against r²SCAN+rVV10": {"on_each_member's_sign": {"agree": 2, "disagree": 0}, "on_each_pair's_order": {"agree": 0, "disagree": 1}, "mean_difference": -0.405, "mean_absolute_difference_as_percent_of_the_mean_size": 16.6, "mean_absolute_difference_in_changes_between_members_as_percent_of_their_mean_size": 163.2}}}, {"quantity": "the reaction energy, in eV", "methods_and_checks": ["Plane-wave PAW DFT on slabs in the DFT code, with no zero-point terms. A learned potential proposed the structures, r²SCAN+rVV10 converged them, and any other method is a single point on those. This sort of step hasn't been checked against measurements. Where 17 of our saddles' energies from the gas were set against experiments, mostly for small molecules on silicon and metals, r²SCAN+rVV10 was off by 0.38 eV on average (70% of their mean size), and too low in 16. On the same structures the error was 0.30 eV (55%) in rev-vdW-DF2, 0.28 eV (51%) in RPBE. RPBE has no dispersion term, so can put a state that dispersion binds, as it does a large adsorbed molecule, far too high. The methods' agreement is therefore also counted without it."], "members": [{"member": "the crystal's own, bridging the two atoms of one dimer (Si and Si)", "note": "Its own record lists a doubt.", "r²SCAN+rVV10": 2.54, "HSE06-D3(BJ)": 2.48, "rev-vdW-DF2": 2.2, "RPBE": 1.98}, {"member": "with its top layer of Ge, bridging the two atoms of one dimer (Ge and Ge)", "r²SCAN+rVV10": 2.35, "HSE06-D3(BJ)": 2.27, "rev-vdW-DF2": 1.99, "RPBE": 1.75}], "agreement": {"margin": 0.03, "all methods but RPBE": {"on_each_member's_sign": {"agree": 2, "disagree": 0}, "on_each_pair's_order": {"agree": 1, "disagree": 0}}, "all methods": {"on_each_member's_sign": {"agree": 2, "disagree": 0}, "on_each_pair's_order": {"agree": 1, "disagree": 0}}, "HSE06-D3(BJ) against r²SCAN+rVV10": {"on_each_member's_sign": {"agree": 2, "disagree": 0}, "on_each_pair's_order": {"agree": 1, "disagree": 0}, "mean_difference": -0.07, "mean_absolute_difference_as_percent_of_the_mean_size": 2.9, "mean_absolute_difference_in_changes_between_members_as_percent_of_their_mean_size": 10.5}, "rev-vdW-DF2 against r²SCAN+rVV10": {"on_each_member's_sign": {"agree": 2, "disagree": 0}, "on_each_pair's_order": {"agree": 1, "disagree": 0}, "mean_difference": -0.35, "mean_absolute_difference_as_percent_of_the_mean_size": 14.3, "mean_absolute_difference_in_changes_between_members_as_percent_of_their_mean_size": 10.5}, "RPBE against r²SCAN+rVV10": {"on_each_member's_sign": {"agree": 2, "disagree": 0}, "on_each_pair's_order": {"agree": 1, "disagree": 0}, "mean_difference": -0.58, "mean_absolute_difference_as_percent_of_the_mean_size": 23.7, "mean_absolute_difference_in_changes_between_members_as_percent_of_their_mean_size": 21.1}}}]}